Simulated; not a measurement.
{"material": "BaSnO₃/Sr₀.₅Pb₀.₅SnO₃ on Sr₀.₅Pb₀.₅SnO₃(001)", "family": "junctions of perovskite oxides", "design": {"substrate": "Sr0.5Pb0.5SnO3", "face": "001", "first": "BaSnO3", "second": "Sr0.5Pb0.5SnO3"}, "junction": "BaSnO₃/Sr₀.₅Pb₀.₅SnO₃ on Sr₀.₅Pb₀.₅SnO₃(001)", "structure": "perovskite", "substrate": "Sr₀.₅Pb₀.₅SnO₃", "face": "(001)", "method": {"program": "dft", "version": "0.2.0 for most permittivities and relaxations of superlattices", "settings": "PAW at 520 eV. Each layer is relaxed in r²SCAN as a strained bulk crystal. Its band edges are those of a dielectric-dependent hybrid, which is PBE0 with its share of exact exchange set once to the inverse of the layer's electronic permittivity in r²SCAN. r²SCAN adds the shifts from a finer k-mesh and from spin–orbit coupling. The potentials at the atoms of an r²SCAN superlattice line up the two layers, whose middles are held while the interfaces relax, and the barriers are the mean of its two interfaces'."}, "check_against_measurements": {"summary": "The barrier for holes was compared with five measured junctions (Schafranek et al., 2011; Treske et al., 2015; Baniecki et al., 2017; Kim et al., 2019; Hoffmann et al., 2026), which are too few for a verdict. Two of the five are photoemission values that their authors think 0.3 and 0.4 eV too small, and two more junctions were left out since laboratories disagree. Its mean error was 0.58 eV in a value, more than the measured values' mean size of 0.34 eV, and 0.43 eV in a change between two junctions, which beats predicting no change (0.73 eV) only through one of the five. Two barriers calculated as 1.1 eV were measured as 0.16 and 0.30 eV, and one calculated as −0.54 eV as 0.15 eV. HSE06, which hadn't been chosen beforehand, did better on the same five, with 0.37 eV in a value and 0.16 eV in a change. The barrier for electrons did worse than predicting no change, with a mean error of 1.2 eV on six junctions, whose values were derived from valence offsets and gaps, or from tunnelling fits that their authors call underestimates (Kim et al., 2017 and 2019; Cho et al., 2021). Alloys and the gaps are unchecked.", "properties": {"barrier for holes": {"bar": "missed, with too few cases, an error in a change of 0.43 eV, against a bar of 0.35 and 0.73 for predicting no change, and an error in a value of 0.58 eV, against a bar of 0.17", "least_change_taken_as_resolved": "0.75 eV"}}, "failed": {"barrier for electrons": "an error in a change of 0.83 eV, against a bar of 0.13 and 0.27 for predicting no change"}}, "warnings": "An alloy is one small ordered cell, the interfaces are undoped, and the atoms don't vibrate. Whether a layer could be grown, or would relax its strain, separate or take another structure, is untested. Each bulk layer keeps a centre of inversion, so a ferroelectric is calculated unpolarised. The superlattice's free planes can polarise. In five junctions with a titanate, barring their moves in the plane changed the r²SCAN line-up by up to 0.05 eV. Relaxed in the DFT code's r²SCAN, eleven alloys' lattice constants lay from 0.1% below to 0.8% above the interpolated ones, so an alloy's strains can be out by that much. Two B cations in equal amounts are in rock-salt order, whose gap may be far from a random alloy's. The layers share an AO plane at one interface and a BO₂ plane at the other, and the barriers are the mean of the two. Those planes leave no charge even where the cations' valences differ, so any electron gas is left out.", "definitions": "The barrier for electrons is the second layer's conduction edge less the first's, and that for holes is the first's valence edge less the second's. Of the four methods, the last is the result, and the only one that the check against measurements speaks of. The substrate only sets the lattice in the plane. Strain is positive under tension, against a lattice that in an alloy is interpolated linearly between calculated ones.", "barriers_from_the_first_layer_into_the_second_eV": {"r²SCAN": {"electrons": 0.971, "holes": -0.605}, "HSE06": {"electrons": 0.958, "holes": -0.877}, "dielectric-dependent hybrid": {"electrons": 0.905, "holes": -0.99}, "that hybrid with spin–orbit coupling": {"electrons": 0.888, "holes": -0.992}}, "calculated_alignment": "staggered (type II)", "layers": [{"material": "BaSnO₃", "is_an_ordered_model_of_an_alloy": false, "strains_along_the_cell_vectors_in_the_plane_percent": [-1.73, -1.73], "principal_strains_in_the_plane_percent": [-1.73, -1.73], "strain_along_the_growth_percent": 1.15, "mean_bonds_A": {"Sn–O": 2.05}, "mean_B_O_B_angles_degrees": {"in the plane": 179.6, "across the plane": 179.8}, "electronic_permittivity_r2scan": 4.27, "share_of_exact_exchange": 0.234, "orbitals_of_the_edges_r2scan": {"valence": {"O 2p": 1.0}, "conduction": {"O 2s": 0.27, "Sn 5s": 0.68, "Ba 5s": 0.007, "Ba 6s": 0.043}}, "gap_eV": {"r²SCAN": 1.861, "HSE06": 2.829, "dielectric-dependent hybrid": 3.389, "that hybrid with spin–orbit coupling": 3.394}, "structure_before_relaxing_A": {"symbols": ["O", "O", "O", "O", "O", "O", "O", "O", "O", "O", "O", "O", "Sn", "Sn", "Sn", "Sn", "Ba", "Ba", "Ba", "Ba"], "cell": [[5.741, 0.0, 0.0], [0.0, 5.741, 0.0], [0.0, 0.0, 8.348906]], "positions": [[1.291725, 1.578775, -0.208719], [4.162225, 1.291725, 0.208719], [1.578775, 4.449275, -0.208719], [4.449275, 4.162225, 0.208719], [0.287056, 0.0, 2.087227], [2.583444, 2.8705, 2.087227], [1.291725, 1.578775, 4.383172], [4.162225, 1.291725, 3.965735], [1.578775, 4.449275, 4.383172], [4.449275, 4.162225, 3.965735], [-0.287056, 0.0, 6.26168], [3.157556, 2.8705, 6.26168], [0.0, 0.0, 0.0], [2.8705, 2.8705, 0.0], [0.0, 0.0, 4.174453], [2.8705, 2.8705, 4.174453], [2.8705, 0.0, 2.087227], [0.0, 2.8705, 2.087227], [2.8705, 0.0, 6.26168], [0.0, 2.8705, 6.26168]]}, "structure_after_relaxing_A": {"symbols": ["O", "O", "O", "O", "O", "O", "O", "O", "O", "O", "O", "O", "Sn", "Sn", "Sn", "Sn", "Ba", "Ba", "Ba", "Ba"], "cell": [[5.741, 0.0, 0.0], [0.0, 5.741, 0.0], [0.0, 0.0, 8.357375]], "positions": [[1.431053, 1.439455, 8.354662], [4.301553, 1.431045, 0.002713], [1.439447, 4.309955, 8.354662], [4.309947, 4.301545, 0.002713], [0.003309, 2e-05, 2.089344], [2.867191, 2.87052, 2.089344], [1.431053, 1.439455, 4.181401], [4.301553, 1.431045, 4.175975], [1.439447, 4.309955, 4.181401], [4.309947, 4.301545, 4.175975], [5.737691, -2e-05, 6.268031], [2.873809, 2.87048, 6.268031], [-0.0, 0.0, 0.0], [2.8705, 2.8705, 0.0], [-0.0, 0.0, 4.178688], [2.8705, 2.8705, 4.178688], [2.870743, 0.000102, 2.089344], [-0.000243, 2.870602, 2.089344], [2.870257, -0.000102, 6.268031], [0.000243, 2.870398, 6.268031]]}}, {"material": "Sr₀.₅Pb₀.₅SnO₃", "is_an_ordered_model_of_an_alloy": true, "strains_along_the_cell_vectors_in_the_plane_percent": [0.0, 0.0], "principal_strains_in_the_plane_percent": [-0.0, -0.0], "strain_along_the_growth_percent": -0.04, "mean_bonds_A": {"Sn–O": 2.064}, "mean_B_O_B_angles_degrees": {"in the plane": 159.1, "across the plane": 158.7}, "electronic_permittivity_r2scan": 4.73, "share_of_exact_exchange": 0.211, "orbitals_of_the_edges_r2scan": {"valence": {"O 2p": 0.749, "Sn 5p": 0.009, "Pb 6s": 0.234}, "conduction": {"O 2s": 0.147, "O 2p": 0.262, "Sn 5s": 0.53, "Sr 5s": 0.016, "Pb 6s": 0.041}}, "gap_eV": {"r²SCAN": 2.227, "HSE06": 2.91, "dielectric-dependent hybrid": 3.304, "that hybrid with spin–orbit coupling": 3.29}, "structure_before_relaxing_A": {"symbols": ["O", "O", "O", "O", "O", "O", "O", "O", "O", "O", "O", "O", "Sn", "Sn", "Sn", "Sn", "Sr", "Pb", "Sr", "Pb"], "cell": [[5.741, 0.0, 0.0], [0.0, 5.741, 0.0], [0.0, 0.0, 8.119]], "positions": [[1.291725, 1.578775, -0.202975], [4.162225, 1.291725, 0.202975], [1.578775, 4.449275, -0.202975], [4.449275, 4.162225, 0.202975], [0.28705, 0.0, 2.02975], [2.58345, 2.8705, 2.02975], [1.291725, 1.578775, 4.262475], [4.162225, 1.291725, 3.856525], [1.578775, 4.449275, 4.262475], [4.449275, 4.162225, 3.856525], [-0.28705, 0.0, 6.08925], [3.15755, 2.8705, 6.08925], [0.0, 0.0, 0.0], [2.8705, 2.8705, 0.0], [0.0, 0.0, 4.0595], [2.8705, 2.8705, 4.0595], [2.8705, 0.0, 2.02975], [0.0, 2.8705, 2.02975], [2.8705, 0.0, 6.08925], [0.0, 2.8705, 6.08925]]}, "structure_after_relaxing_A": {"symbols": ["O", "O", "O", "O", "O", "O", "O", "O", "O", "O", "O", "O", "Sn", "Sn", "Sn", "Sn", "Sr", "Pb", "Sr", "Pb"], "cell": [[5.741, 0.0, 0.0], [0.0, 5.741, 0.0], [0.0, 0.0, 8.115604]], "positions": [[1.287262, 1.582371, 7.800512], [4.112065, 1.24575, 0.253524], [1.628935, 4.49525, 7.86208], [4.453738, 4.158629, 0.315092], [0.378753, 0.066716, 2.028901], [2.495457, 2.912011, 2.028901], [1.287262, 1.582371, 4.372894], [4.112065, 1.24575, 3.804278], [1.628935, 4.49525, 4.311326], [4.453738, 4.158629, 3.74271], [5.362247, -0.066716, 6.086703], [3.245543, 2.828989, 6.086703], [0.0, 0.0, -0.0], [2.8705, 2.8705, -0.0], [0.0, 0.0, 4.057802], [2.8705, 2.8705, 4.057802], [2.8963, -0.130599, 2.028901], [-0.04305, 2.775096, 2.028901], [2.8447, 0.130599, 6.086703], [0.04305, 2.965904, 6.086703]]}}], "superlattice": {"thicknesses_A": {"BaSnO₃": 23.0, "Sr₀.₅Pb₀.₅SnO₃": 26.4}, "atoms_held": [1, 3, 6, 8, 11, 14, 17, 20, 23, 26, 29, 31, 34, 36, 39, 42, 45, 48, 51, 53, 56, 59, 63, 66, 70, 73, 76, 79, 82, 85, 89, 92, 95, 98, 102, 105, 108, 111, 115, 118], "structure_before_relaxing_A": {"symbols": ["O", "O", "O", "O", "O", "O", "O", "O", "O", "O", "O", "O", "O", "O", "O", "O", "O", "O", "O", "O", "O", "O", "O", "O", "O", "O", "O", "O", "O", "O", "O", "O", "O", "Sn", "Sn", "Sn", "Sn", "Sn", "Sn", "Sn", "Sn", "Sn", "Sn", "Sn", "Ba", "Ba", "Ba", "Ba", "Ba", "Ba", "Ba", "Ba", "Ba", "Ba", "Ba", "O", "O", "O", "O", "O", "O", "O", "O", "O", "O", "O", "O", "O", "O", "O", "O", "O", "O", "O", "O", "O", "O", "O", "O", "O", "O", "O", "O", "O", "O", "O", "O", "O", "O", "O", "O", "O", "O", "O", "Sn", "Sn", "Sn", "Sn", "Sn", "Sn", "Sn", "Sn", "Sn", "Sn", "Sn", "Sn", "Sn", "Sr", "Sr", "Sr", "Pb", "Pb", "Pb", "Sr", "Sr", "Sr", "Sr", "Pb", "Pb", "Pb"], "cell": [[5.741, 0.0, 0.0], [0.0, 5.741, 0.0], [0.0, 0.0, 49.358494]], "positions": [[1.431053, 1.439455, 49.355781], [1.431053, 1.439455, 8.354662], [1.431053, 1.439455, 16.712037], [4.301553, 1.431045, 8.360088], [4.301553, 1.431045, 16.717463], [1.439447, 4.309955, 49.355781], [1.439447, 4.309955, 8.354662], [1.439447, 4.309955, 16.712037], [4.309947, 4.301545, 8.360088], [4.309947, 4.301545, 16.717463], [0.003309, 2e-05, 2.089344], [0.003309, 2e-05, 10.446719], [0.003309, 2e-05, 18.804094], [2.867191, 2.87052, 2.089344], [2.867191, 2.87052, 10.446719], [2.867191, 2.87052, 18.804094], [1.431053, 1.439455, 4.181401], [1.431053, 1.439455, 12.538776], [1.431053, 1.439455, 20.896151], [4.301553, 1.431045, 4.175975], [4.301553, 1.431045, 12.53335], [4.301553, 1.431045, 20.890725], [1.439447, 4.309955, 4.181401], [1.439447, 4.309955, 12.538776], [1.439447, 4.309955, 20.896151], [4.309947, 4.301545, 4.175975], [4.309947, 4.301545, 12.53335], [4.309947, 4.301545, 20.890725], [5.737691, 5.74098, 6.268031], [5.737691, 5.74098, 14.625406], [2.873809, 2.87048, 6.268031], [2.873809, 2.87048, 14.625406], [2.873809, 2.87048, 22.982781], [0.0, 0.0, -0.0], [0.0, 0.0, 8.357375], [0.0, 0.0, 16.71475], [2.8705, 2.8705, 8.357375], [2.8705, 2.8705, 16.71475], [0.0, 0.0, 4.178688], [0.0, 0.0, 12.536063], [0.0, 0.0, 20.893438], [2.8705, 2.8705, 4.178688], [2.8705, 2.8705, 12.536063], [2.8705, 2.8705, 20.893438], [2.870743, 0.000102, 2.089344], [2.870743, 0.000102, 10.446719], [2.870743, 0.000102, 18.804094], [5.740757, 2.870602, 2.089344], [5.740757, 2.870602, 10.446719], [5.740757, 2.870602, 18.804094], [2.870257, 5.740898, 6.268031], [2.870257, 5.740898, 14.625406], [0.000243, 2.870398, 6.268031], [0.000243, 2.870398, 14.625406], [0.000243, 2.870398, 22.982781], [1.287262, 1.582371, 24.69659], [1.287262, 1.582371, 32.812194], [1.287262, 1.582371, 40.927798], [4.112065, 1.24575, 25.265206], [4.112065, 1.24575, 33.38081], [4.112065, 1.24575, 41.496414], [4.112065, 1.24575, 0.253524], [1.628935, 4.49525, 24.758158], [1.628935, 4.49525, 32.873762], [1.628935, 4.49525, 40.989366], [4.453738, 4.158629, 25.326774], [4.453738, 4.158629, 33.442378], [4.453738, 4.158629, 41.557982], [4.453738, 4.158629, 0.315092], [0.378753, 0.066716, 27.040583], [0.378753, 0.066716, 35.156187], [0.378753, 0.066716, 43.271791], [2.495457, 2.912011, 27.040583], [2.495457, 2.912011, 35.156187], [2.495457, 2.912011, 43.271791], [1.287262, 1.582371, 29.384576], [1.287262, 1.582371, 37.50018], [1.287262, 1.582371, 45.615784], [4.112065, 1.24575, 28.81596], [4.112065, 1.24575, 36.931564], [4.112065, 1.24575, 45.047168], [1.628935, 4.49525, 29.323008], [1.628935, 4.49525, 37.438612], [1.628935, 4.49525, 45.554216], [4.453738, 4.158629, 28.754392], [4.453738, 4.158629, 36.869996], [4.453738, 4.158629, 44.9856], [5.362247, 5.674284, 22.982781], [5.362247, 5.674284, 31.098385], [5.362247, 5.674284, 39.213989], [5.362247, 5.674284, 47.329593], [3.245543, 2.828989, 31.098385], [3.245543, 2.828989, 39.213989], [3.245543, 2.828989, 47.329593], [0.0, 0.0, 25.011682], [0.0, 0.0, 33.127286], [0.0, 0.0, 41.24289], [2.8705, 2.8705, 25.011682], [2.8705, 2.8705, 33.127286], [2.8705, 2.8705, 41.24289], [2.8705, 2.8705, 0.0], [0.0, 0.0, 29.069484], [0.0, 0.0, 37.185088], [0.0, 0.0, 45.300692], [2.8705, 2.8705, 29.069484], [2.8705, 2.8705, 37.185088], [2.8705, 2.8705, 45.300692], [2.8963, 5.610401, 27.040583], [2.8963, 5.610401, 35.156187], [2.8963, 5.610401, 43.271791], [5.69795, 2.775096, 27.040583], [5.69795, 2.775096, 35.156187], [5.69795, 2.775096, 43.271791], [2.8447, 0.130599, 22.982781], [2.8447, 0.130599, 31.098385], [2.8447, 0.130599, 39.213989], [2.8447, 0.130599, 47.329593], [0.04305, 2.965904, 31.098385], [0.04305, 2.965904, 39.213989], [0.04305, 2.965904, 47.329593]]}, "structure_after_relaxing_A": {"symbols": ["O", "O", "O", "O", "O", "O", "O", "O", "O", "O", "O", "O", "O", "O", "O", "O", "O", "O", "O", "O", "O", "O", "O", "O", "O", "O", "O", "O", "O", "O", "O", "O", "O", "Sn", "Sn", "Sn", "Sn", "Sn", "Sn", "Sn", "Sn", "Sn", "Sn", "Sn", "Ba", "Ba", "Ba", "Ba", "Ba", "Ba", "Ba", "Ba", "Ba", "Ba", "Ba", "O", "O", "O", "O", "O", "O", "O", "O", "O", "O", "O", "O", "O", "O", "O", "O", "O", "O", "O", "O", "O", "O", "O", "O", "O", "O", "O", "O", "O", "O", "O", "O", "O", "O", "O", "O", "O", "O", "O", "Sn", "Sn", "Sn", "Sn", "Sn", "Sn", "Sn", "Sn", "Sn", "Sn", "Sn", "Sn", "Sn", "Sr", "Sr", "Sr", "Pb", "Pb", "Pb", "Sr", "Sr", "Sr", "Sr", "Pb", "Pb", "Pb"], "cell": [[5.741, 0.0, 0.0], [0.0, 5.741, 0.0], [0.0, 0.0, 49.358494]], "positions": [[1.324815, 1.556463, 49.196038], [1.431053, 1.439455, 8.354662], [1.402684, 1.468604, 16.687021], [4.301553, 1.431045, 8.360088], [4.278401, 1.412876, 16.738342], [1.580007, 4.465272, 49.222574], [1.439447, 4.309955, 8.354662], [1.461299, 4.336537, 16.685647], [4.309947, 4.301545, 8.360088], [4.33105, 4.281152, 16.739741], [0.100196, 0.021259, 2.092081], [0.003309, 2e-05, 10.446719], [0.062438, 0.000472, 18.802942], [2.764662, 2.86488, 2.092808], [2.867191, 2.87052, 10.446719], [2.799169, 2.870599, 18.802482], [1.479705, 1.390444, 4.239172], [1.431053, 1.439455, 12.538776], [1.547399, 1.31972, 21.013675], [4.345762, 1.474625, 4.146205], [4.301553, 1.431045, 12.53335], [4.397713, 1.529079, 20.789597], [1.390796, 4.260673, 4.225035], [1.439447, 4.309955, 12.538776], [1.360441, 4.234433, 20.975841], [4.267813, 4.342952, 4.13718], [4.309947, 4.301545, 12.53335], [4.19337, 4.416181, 20.829384], [5.713616, 5.738015, 6.270588], [5.737691, 5.74098, 14.625406], [2.89768, 2.87392, 6.270848], [2.873809, 2.87048, 14.625406], [3.028685, 2.83229, 22.950185], [-0.013533, 0.019553, 0.002128], [0.0, 0.0, 8.357375], [0.003192, 0.003132, 16.713803], [2.8705, 2.8705, 8.357375], [2.863458, 2.873009, 16.713172], [0.006838, 0.000194, 4.182555], [0.0, 0.0, 12.536063], [-0.00935, 0.002734, 20.892719], [2.864247, 2.869125, 4.183255], [2.8705, 2.8705, 12.536063], [2.876874, 2.871289, 20.88979], [2.877305, -0.006148, 2.106274], [2.870743, 0.000102, 10.446719], [2.871879, 0.007332, 18.802275], [5.737092, 2.86439, 2.104315], [5.740757, 2.870602, 10.446719], [5.733972, 2.882141, 18.786953], [2.870904, 5.739264, 6.273825], [2.870257, 5.740898, 14.625406], [0.000133, 2.869123, 6.273318], [0.000243, 2.870398, 14.625406], [0.00831, 2.883088, 22.937938], [1.293089, 1.563077, 24.843026], [1.287262, 1.582371, 32.812194], [1.283461, 1.586143, 40.930892], [4.109749, 1.213247, 25.162661], [4.112065, 1.24575, 33.38081], [4.105096, 1.241103, 41.488648], [4.15853, 1.303813, 0.111366], [1.656131, 4.497649, 24.787082], [1.628935, 4.49525, 32.873762], [1.629028, 4.496797, 40.994339], [4.47841, 4.119129, 25.223886], [4.453738, 4.158629, 33.442378], [4.45422, 4.158578, 41.554979], [4.433785, 4.18896, 0.16014], [0.335822, 0.014215, 27.046606], [0.378753, 0.066716, 35.156187], [0.360332, 0.077639, 43.265084], [2.528507, 2.927936, 27.042191], [2.495457, 2.912011, 35.156187], [2.507977, 2.914636, 43.26769], [1.263569, 1.598424, 29.345378], [1.287262, 1.582371, 37.50018], [1.251633, 1.618379, 45.583094], [4.086238, 1.214552, 28.823301], [4.112065, 1.24575, 36.931564], [4.07826, 1.213285, 45.095156], [1.639105, 4.49916, 29.317885], [1.628935, 4.49525, 37.438612], [1.668656, 4.53776, 45.509256], [4.475993, 4.128008, 28.780275], [4.453738, 4.158629, 36.869996], [4.498141, 4.116413, 45.034871], [5.507033, 5.728059, 22.956936], [5.366757, 5.67077, 31.100225], [5.362247, 5.674284, 39.213989], [5.43492, 5.622815, 47.320567], [3.240327, 2.815403, 31.099323], [3.245543, 2.828989, 39.213989], [3.185895, 2.866573, 47.322893], [0.021079, -0.020777, 25.011396], [0.0, 0.0, 33.127286], [-0.004311, 0.000492, 41.238323], [2.865831, 2.847094, 25.006605], [2.8705, 2.8705, 33.127286], [2.87348, 2.870582, 41.239337], [2.877989, 2.88968, 0.005077], [-0.007929, -0.007804, 29.072834], [0.0, 0.0, 37.185088], [0.011064, 0.008275, 45.292427], [2.880153, 2.86694, 29.071338], [2.8705, 2.8705, 37.185088], [2.854887, 2.868518, 45.296611], [2.889361, 5.611057, 27.006986], [2.8963, 5.610401, 35.156187], [2.894034, 5.605481, 43.275894], [5.749583, 2.772192, 27.041323], [5.69795, 2.775096, 35.156187], [5.714887, 2.769805, 43.274366], [2.890214, 0.027953, 22.929158], [2.842846, 0.133185, 31.095528], [2.8447, 0.130599, 39.213989], [2.858243, 0.115698, 47.35034], [0.039355, 2.972291, 31.093179], [0.04305, 2.965904, 39.213989], [-0.044814, 3.022404, 47.341573]]}}, "run_times": ["r²SCAN relaxation of a strained layer in the DFT code, 4 runs (20 atoms): 26 to 153 s each on 16 vCPUs (AMD EPYC, Intel Xeon).", "r²SCAN bands and permittivity of a strained layer in the DFT code, 2 runs (20 atoms): 129 to 144 s each on 16 vCPUs (Intel Xeon).", "r²SCAN, HSE06, dielectric-dependent hybrid and spin–orbit levels of a strained layer in the DFT code, 2 runs (20 atoms): 219 to 299 s each on 16 vCPUs (Intel Xeon).", "r²SCAN relaxation of the superlattice (120 atoms): 296 s on 16 vCPUs (Intel Xeon)."]}